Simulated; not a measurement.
{"reaction": "InMe2(CH2SiMe3) → InMe2 + CH2SiMe3", "what": "Loss of CH2SiMe3 from dimethyl(trimethylsilylmethyl)indium as a radical, in the gas", "ligands": {"Me": "methyl", "CH2SiMe3": "trimethylsilylmethyl"}, "about": "Each species is calculated as one uncharged molecule in vacuum, in its lowest form found, whatever its form in a real solid, liquid or vapour. Molecules are chosen to fill series, and some have never been made.", "series": ["Loss of CH2SiMe3 from MMe2(CH2SiMe3) as a radical, in the gas", "Loss of X from InMe2X as a radical, in the gas"], "method": {"program": "The DFT code, in Gaussian basis sets, with all electrons and scalar relativity (X2C).", "structures": "Shapes, conformers and spins were searched with the learned potential OrbMol-v2. The lowest few of each spin were then relaxed in PBE0-D3(BJ), which also gave the harmonic vibrations. That used x2c-TZVPPall on C and H, and the energies' basis on other atoms.", "energies": "Single points on those structures, each with a search for lower electronic states, in x2c-TZVPPall (quadruple zeta from K on) with added diffuse functions, and with no counterpoise correction. Open shells are unrestricted, and so is a singlet where that lowers it. Each species has the spin that is lowest in ωB97M-V, which is the main method. ωB97M(2) is a double hybrid.", "CCSD(T)": "On restricted Hartree–Fock orbitals, in x2c-TZVPPall, plus MP2's change on going to x2c-QZVPPall with added diffuse functions. Hf to Hg instead have cc-pwCVTZ-PP and cc-pwCVQZ-PP, with core potentials. The valence is correlated, with any shells just under it, and the rest is frozen. It isn't extrapolated to a complete basis.", "thermal_terms": "An ideal gas at 1 bar, of rigid rotors with PBE0-D3(BJ)'s unscaled harmonic vibrations. The entropy of modes under about 100 cm⁻¹ is damped by Grimme's formula. Only one conformer counts, so entropies and free energies of floppy molecules are rough. All the methods share these terms, and the spin–orbit shift.", "charges_and_bond_orders": "Intrinsic charges and spin populations come from the DFT code's own form of intrinsic atomic orbitals, and bond orders are Wiberg–Mayer indices in similar orbitals.", "spin_orbit_coupling": "Its shift is that of self-consistent two-component PBE0, in a triple-zeta basis with spin–orbit core potentials on heavy atoms. A light degenerate radical has its first-order lowering instead, and a free F, Cl or Br atom has its hydride's shift plus that lowering (an atom's from the DFT code's built-in PBE atom)."}, "check_against_measurements": "This reaction counts as unchecked, as the check had too few cases like it. On 36 measured main-group bond enthalpies (nearly all to H, halogens or alkyls, and none of them to Ga or In), ωB97M-V is off by a mean of 10 kJ/mol (3.1%), and passes the marks that were set beforehand.", "check_of_the_search": "Of 139 random reactions that were searched again, with 2.5 times the effort and other random starts, 0 of 263 species and 2 of 32 saddles came out over 4 kJ/mol lower. The largest fall in a barrier was 41 kJ/mol (13%). The reaction enthalpies moved by a mean of 0.1 kJ/mol (0.04%). That leaves out 1 whose repeat hadn't ended.", "products_less_reactants": {"enthalpy_at_298_K_kJ_per_mol": {"ωB97M-V": 276.0, "PBE0-D3(BJ)": 262.9, "r²SCAN-D4": 245.8, "ωB97M(2)": 278.4, "CCSD(T)": 275.4}, "agreement": "The 5 values agree on its sign. They span 33 kJ/mol, or 12% of ωB97M-V's.", "its_parts_kJ_per_mol": {"ωB97M-V electronic energy": 287.0, "spin–orbit shift": -0.1, "PBE0-D3(BJ) zero-point energy": -12.6, "heating to 298 K": 1.7}, "PBE0-D3(BJ)_entropy_at_298_K_J_per_mol_K": 189, "ωB97M-V_Gibbs_energy_at_1_bar_kJ_per_mol": {"298 K": 220, "500 K": 179, "700 K": 138}, "D3(BJ)_dispersion's_part_of_PBE0's_value_kJ_per_mol": 14.6}, "the_broken_bond_in_PBE0-D3(BJ)": {"ligand": "CH2SiMe3", "distances_Å": {"In–C": 2.168}, "bond_order": 0.82, "relaxed_force_constant_N_per_m": 176, "ligand's_intrinsic_charge_e": -0.33, "ligand's_Bader_charge_e": -0.42, "electronic_energy_to_part_the_unrelaxed_fragments_kJ_per_mol": 310, "their_relaxation_afterwards_kJ_per_mol": {"the rest": -2, "the ligand": -35}}, "ceilings_on_the_rate": {"method": "A rough ceiling, as no path was searched: the equilibrium constant, times the rate at which the two products would rejoin if every collision of hard spheres 5 Å across did so, and at most kT/h. A barrier to rejoining, a change of spin or the need to line up makes the real rate lower, perhaps by powers of ten. It's the forward rate alone, in the high-pressure limit, so a small molecule at a reactor's pressure can be far slower, and a surface far faster. The rates aren't checked against measurements, and an error of 10 kJ/mol changes one 8-fold at 300 °C. The methods share their entropies, whose error can be tenfold too, and isn't in the spread.", "200 °C": {"log10_of_the_rate_per_s": {"ωB97M-V": -10.6, "PBE0-D3(BJ)": -9.2, "r²SCAN-D4": -7.3, "ωB97M(2)": -10.9, "CCSD(T)": -10.6}, "spread_across_methods_in_powers_of_ten": 3.6, "in_ωB97M-V": {"set_by": "the products' parting", "ΔH_kJ_per_mol": 275, "log10_of_the_prefactor_of_exp(−ΔH/RT)_per_s": 19.7}}, "300 °C": {"log10_of_the_rate_per_s": {"ωB97M-V": -5.3, "PBE0-D3(BJ)": -4.1, "r²SCAN-D4": -2.5, "ωB97M(2)": -5.5, "CCSD(T)": -5.2}, "spread_across_methods_in_powers_of_ten": 3.0, "in_ωB97M-V": {"set_by": "the products' parting", "ΔH_kJ_per_mol": 274, "log10_of_the_prefactor_of_exp(−ΔH/RT)_per_s": 19.7}}, "400 °C": {"log10_of_the_rate_per_s": {"ωB97M-V": -1.5, "PBE0-D3(BJ)": -0.5, "r²SCAN-D4": 0.8, "ωB97M(2)": -1.7, "CCSD(T)": -1.5}, "spread_across_methods_in_powers_of_ten": 2.5, "in_ωB97M-V": {"set_by": "the products' parting", "ΔH_kJ_per_mol": 273, "log10_of_the_prefactor_of_exp(−ΔH/RT)_per_s": 19.7}}}, "species": [{"species": "InMe2(CH2SiMe3)", "name": "dimethyl(trimethylsilylmethyl)indium", "formula": "C6H17InSi", "spin": "singlet", "starts_relaxed": {"by the learned potential": 32, "by DFT, until clearly higher": 3}, "in_PBE0-D3(BJ)": {"bonds_to_the_centre": [{"ligand": "Me", "count": 2, "distances_Å": {"In–C": 2.163}, "bond_order": 0.85, "relaxed_force_constant_N_per_m": 185, "ligand's_intrinsic_charge_e": -0.33}, {"ligand": "CH2SiMe3", "count": 1, "distances_Å": {"In–C": 2.168}, "bond_order": 0.82, "relaxed_force_constant_N_per_m": 176, "ligand's_intrinsic_charge_e": -0.33}], "angles_degrees": {"C–In–C": [119, 122]}, "centre's_charge_e": {"intrinsic": 0.98, "Bader": 1.24}, "dipole_moment_D": 0.31, "highest_filled_level_eV": -6.78, "orbital_gap_eV": 5.93, "zero_point_energy_kJ_per_mol": 544.0, "entropy_at_298_K_J_per_mol_K": 539, "strongest_harmonic_infrared_bands_[cm⁻¹,km/mol]": [[508, 85], [716, 91], [843, 125], [869, 144], [930, 85]], "atoms_Å": "In 0.000 0.000 0.000; C -1.460 -0.850 1.351; H -1.732 -1.849 1.002; H -1.059 -0.939 2.360; H -2.370 -0.250 1.378; C -0.556 0.807 -1.927; H -0.186 1.828 -2.032; H -1.636 0.806 -2.075; H -0.095 0.207 -2.714; C 2.025 -2.896 1.652; Si 2.776 -1.779 0.343; C 4.646 -1.825 0.499; C 2.304 -2.437 -1.357; C 2.099 -0.055 0.540; H 2.389 -3.921 1.551; H 0.934 -2.921 1.582; H 2.282 -2.548 2.656; H 4.965 -1.454 1.476; H 5.118 -1.201 -0.263; H 5.029 -2.843 0.385; H 1.220 -2.552 -1.465; H 2.748 -3.418 -1.540; H 2.644 -1.765 -2.148; H 2.639 0.649 -0.099; H 2.211 0.270 1.579"}}, {"species": "InMe2", "name": "dimethylindium", "formula": "C2H6In", "spin": "doublet", "⟨S²⟩_in_ωB97M-V": 0.754, "starts_relaxed": {"by the learned potential": 16, "by DFT, until clearly higher": 1}, "in_PBE0-D3(BJ)": {"bonds_to_the_centre": [{"ligand": "Me", "count": 2, "distances_Å": {"In–C": 2.196}, "bond_order": 0.87, "relaxed_force_constant_N_per_m": 154, "ligand's_intrinsic_charge_e": -0.31}], "angles_degrees": {"C–In–C": [118]}, "centre's_charge_e": {"intrinsic": 0.63, "Bader": 0.77}, "centre's_intrinsic_spin_population": 0.71, "dipole_moment_D": 0.25, "highest_filled_level_eV": -4.88, "orbital_gap_eV": 2.68, "zero_point_energy_kJ_per_mol": 181.3, "entropy_at_298_K_J_per_mol_K": 340, "strongest_harmonic_infrared_bands_[cm⁻¹,km/mol]": [[467, 48], [718, 47], [3043, 39], [3134, 24], [3164, 14]], "atoms_Å": "In 0.000 0.000 0.000; C 1.225 0.946 -1.559; H 1.843 1.720 -1.097; H 1.878 0.186 -1.992; H 0.613 1.384 -2.345; C 0.968 -0.555 1.892; H 0.259 -0.539 2.718; H 1.372 -1.564 1.794; H 1.788 0.138 2.093"}}, {"species": "CH2SiMe3", "name": "trimethylsilylmethyl radical", "formula": "C4H11Si", "smiles": "[CH2][Si](C)(C)C", "spin": "doublet", "⟨S²⟩_in_ωB97M-V": 0.753}], "run_times": ["search over shapes, conformers and spins, with the learned potential OrbMol-v2, 3 runs (9 to 25 atoms): 23 to 190 s each on 4 vCPUs (AMD EPYC).", "PBE0-D3(BJ) relaxations and vibrations, in the DFT code (25 atoms): 490 s on 8 vCPUs (AMD EPYC).", "single points in four functionals, with PBE0's charges and bond orders, in the DFT code (25 atoms): 255 s on 8 vCPUs (AMD EPYC).", "PBE0-D3(BJ) relaxations and vibrations, in the DFT code, 2 runs (9 to 16 atoms): 76 to 125 s each on 4 vCPUs (AMD EPYC).", "single points in four functionals, with PBE0's charges and bond orders, in the DFT code, 2 runs (9 to 16 atoms): 70 to 114 s each on 4 vCPUs (AMD EPYC).", "PBE0 single points without and with spin–orbit coupling, in the DFT code (25 atoms): 25 s on 8 vCPUs (AMD EPYC).", "CCSD(T) in a triple-zeta basis, and MP2 in a quadruple-zeta one, in the DFT code (25 atoms): 542 s on 32 vCPUs (AMD EPYC).", "PBE0 single points without and with spin–orbit coupling, in the DFT code, 2 runs (9 to 16 atoms): 22 to 94 s each on 4 vCPUs (AMD EPYC).", "CCSD(T) in a triple-zeta basis, and MP2 in a quadruple-zeta one, in the DFT code (9 atoms): 49 s on 8 vCPUs (AMD EPYC).", "CCSD(T) in a triple-zeta basis, and MP2 in a quadruple-zeta one, in the DFT code (16 atoms): 222 s on 16 vCPUs (AMD EPYC).", "PBE0-D3(BJ) single points of the two unrelaxed fragments, in the DFT code (9 atoms): 12 s on 8 vCPUs (AMD EPYC)."]}